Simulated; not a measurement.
{"formula": "C7H7ClO4", "space_group": "P-1", "property": "effective masses", "method": {"name": "r²SCAN+rVV10 without spin–orbit coupling or phonons, as the bare bands' conductivity masses, averaged over each edge's carriers at 300 K", "program": "The DFT code and BoltzTraP2 26.3.1"}, "notes": ["A carrier's mass is the harmonic mean over directions.", "The distance to the next band is the least at one k-point, among the states within 0.1 eV of the edge.", "A density-of-states mass gives the effective density of states at 300 K, and can lie under the conductivity mass where a band isn't parabolic.", "Values are capped at 50 mₑ. A heavier mass is only rough, and the interpolation's noise can make it far too light.", "Coordinates of k are in the reciprocal axes of the conventional cell.", "The remaining notes are on the crystal's structure and ground state.", "In a crystal of molecules, the gap in r²SCAN+rVV10 was typically 35 to 45% narrower than by G₀W₀ in our tests."], "values": {"electron_mass_mₑ": 10, "electron_masses_by_direction_mₑ": {"along a": 3.8, "at 10° from b": 49, "at 7° from the normal to the ab plane": "over 50"}, "electron_density_of_states_mass_mₑ": 7.5, "effective_density_of_conduction_states_at_300_K_per_cm3": 5.2e+20, "conduction_bottom_at": "zone-boundary point k = (0.5, 0.5, 0.5)", "distance_to_the_next_conduction_band_eV": 0.14, "hole_mass_mₑ": 5.2, "hole_masses_by_direction_mₑ": {"at 3° from a": 1.9, "at 4° from b": 16, "normal to the ab plane": "over 50"}, "hole_density_of_states_mass_mₑ": 6.2, "effective_density_of_valence_states_at_300_K_per_cm3": 3.9e+20, "valence_top_at": "zone-boundary point k = (0, 0.5, 0.5)", "distance_to_the_next_valence_band_eV": 0.0}, "structure": {"cell": {"a": 3.636, "b": 8.094, "c": 12.928, "alpha": 81.23, "beta": 87.25, "gamma": 82.6}, "sites": [["C", "2i", -0.0058, 0.2509, 0.256], ["C", "2i", 0.0437, 0.9195, 0.7076], ["C", "2i", 0.0907, 0.6817, 0.8476], ["C", "2i", 0.1328, 0.3539, 0.326], ["C", "2i", 0.159, 0.0202, 0.775], ["C", "2i", 0.2067, 0.7834, 0.9128], ["C", "2i", 0.2385, 0.9525, 0.8774], ["H", "2i", 0.0622, 0.5511, 0.8756], ["H", "2i", 0.1198, 0.1003, 0.4259], ["H", "2i", 0.1874, 0.1511, 0.7462], ["H", "2i", 0.2782, 0.5708, 0.3386], ["H", "2i", 0.2888, 0.7953, 0.4039], ["H", "2i", 0.327, 0.0317, 0.9293], ["H", "2i", 0.4304, 0.3383, 0.5337], ["O", "2i", 0.0333, 0.0102, 0.3917], ["O", "2i", 0.174, 0.5083, 0.2856], ["O", "2i", 0.2097, 0.2946, 0.4183], ["O", "2i", 0.444, 0.6889, 0.3999], ["Cl", "2i", 0.3165, 0.7004, 0.0412]], "relaxed_in": "r²SCAN+rVV10", "starting_structure": "a measured one from the Crystallography Open Database"}, "ground_state": {"method": "r²SCAN+rVV10", "program": "dft", "energy_above_hull_meV_per_atom": 173, "magnetic_order": "none"}, "notes_on_the_results": {"notes": ["Electrons, whose edge lies at the zone-boundary point k = (0.5, 0.5, 0.5): 3.76 mₑ along a, 49.3 at 10° from b and 130 at 7° from the normal to the ab plane, with a harmonic mean of 10.2. Their density-of-states mass, with all bands and valleys, is 7.51 mₑ. At the edge's own wavevector, the next band lies 0.18 eV higher. Among the states within 0.1 eV of the edge, that vertical distance falls to about 0.14 eV.", "Holes, whose edge lies at the zone-boundary point k = (0, 0.5, 0.5): 1.94 mₑ at 3° from a, 16.3 at 4° from b and 1000 normal to the ab plane, with a harmonic mean of 5.19. Their density-of-states mass, with all bands and valleys, is 6.18 mₑ. At the edge's own wavevector, the next band lies 0.10 eV lower. Among the states within 0.1 eV of the edge, that vertical distance falls to zero.", "The remaining notes are on the crystal's structure and ground state.", "Its volume ends 5% smaller than in the measured structure from which it began. The calculation leaves out thermal and zero-point expansion."], "on_the_method": {"known_error": "We have no test on crystals of molecules or on bands as narrow as its electrons' and holes', whose masses depend strongly on the functional, and whose real carriers often hop as small polarons."}}, "run_times": {"this_property": ["r²SCAN+rVV10 single point with band energies, 4 runs (38 atoms, 30 k-points): from 15 s (bands at 82 k-points) to 22 s (bands at 320 k-points) on 16 vCPUs (AMD EPYC), summing to 75 s.", "BoltzTraP2, band interpolation and Boltzmann transport (38 atoms, 4 bands, 346 irreducible k-points): 3 s on 4 vCPUs (AMD EPYC).", "Together these used 20 vCPU-minutes."]}}